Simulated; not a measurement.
{"formula": "Ba3MnSb2O9", "space_group": "C2/c", "property": "altermagnetism and spin splitting", "method": {"name": "r²SCAN+U (U = 1.7 eV on Mn)", "program": "dft", "known_error": "Its classing of a given order agreed with a second analysis for all 137 antiferromagnets in our tests, so it is as sure as the calculated order and structure."}, "notes": ["These values belong to the calculated collinear order, which may well not be the real one, and another order would have others.", "The values leave out spin–orbit coupling.", "The remaining notes are on the crystal's structure and ground state.", "In our tests on oxides of divalent Mn or Ni, the gap in r²SCAN with a U was mostly too narrow, by up to 1.8 eV.", "r²SCAN+U can choose the wrong magnetic order, or give one to a crystal that really has none."], "caution": "The crystal's structure or ground state is in some doubt; see the notes after the results.", "structure": {"cell": {"a": 5.917, "b": 10.242, "c": 14.63, "beta": 90.76}, "sites": [["Ba", "4e", 0, 0.0014, 0.25], ["Ba", "8f", 0.0052, 0.333, 0.5889], ["Mn", "4a", 0, 0, 0], ["Sb", "8f", 0.0087, 0.3337, 0.1526], ["O", "4e", 0, 0.4813, 0.25], ["O", "8f", 0.0188, 0.171, 0.0858], ["O", "8f", 0.2245, 0.4144, 0.4219], ["O", "8f", 0.2209, 0.2602, 0.2555], ["O", "8f", 0.2382, 0.0855, 0.9076]], "relaxed_in": "r²SCAN+U (U = 1.7 eV on Mn)", "starting_structure": "a calculated one from the Materials Project"}, "values": {"is_altermagnet": false, "largest_spin_moment_within_a_sphere_μB": 4.21, "best_other_order_less_best_altermagnet_meV_per_magnetic_atom": -12}, "measured": ["Measured: ordered moment 4.08 μB (for Mn, 2.3 K, powder neutron diffraction)."], "ground_state": {"method": "r²SCAN+U", "program": "dft", "energy_above_hull_meV_per_atom": 0, "magnetic_order": "antiferromagnetic"}, "notes_on_the_results": {"notes": ["In the calculated order, spins are opposed in 2/3 of the Mn–Mn pairs at 5.91 Å and in all at 7.31 Å. The real crystal's pattern can be another.", "It isn't an altermagnet, since a translation takes one spin's atoms to the other's, which makes the two spins' bands the same at every k-point. Of the orders that were searched, the best altermagnet lies 12 meV per Mn higher. That compares the best order of each sort on the structure and k-points of the search's rougher runs, and so leaves out what each gains by relaxing.", "The remaining notes are on the crystal's structure and ground state.", "A non-collinear magnetic order, of which none was calculated, is likely to be lower."]}}